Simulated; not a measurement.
{"formula": "C14H15NO", "space_group": "P-1", "property": "electric field gradients and quadrupole couplings", "method": {"name": "r²SCAN+rVV10", "program": "dft", "known_error": "In our tests on 74 crystals, 83 quadrupole couplings of various elements lay typically 10% from the measured ones, and within 25% four times in five, though small ones can be far off."}, "notes": ["The gradients are for atoms at rest. Vzz is the tensor's principal value of largest size. A coupling is the size of eQVzz/h, for the isotope's tabulated quadrupole moment Q (Stone, IAEA, INDC(NDS)-0833, 2021). A site's number counts its element's sites in the structure's order.", "Our tests had no ²H, and no ¹⁴N in a molecule. Where water or a CH₃, NH₃ or NH₄ group turns, a measured coupling is an average, and can be far smaller.", "The remaining notes are on the crystal's structure and ground state.", "In a crystal of molecules, the gap in r²SCAN+rVV10 was typically 35 to 45% narrower than by G₀W₀ in our tests."], "caution": "Some of these results are doubtful; see the notes after them.", "values": {"sites": {"C1": {"Vzz_1e21_V_per_m2": -3.41, "asymmetry": 0.07}, "C2": {"Vzz_1e21_V_per_m2": 2.07, "asymmetry": 0.29}, "C3": {"Vzz_1e21_V_per_m2": 2.94, "asymmetry": 0.2}, "C4": {"Vzz_1e21_V_per_m2": 1.77, "asymmetry": 0.58}, "C5": {"Vzz_1e21_V_per_m2": 2.79, "asymmetry": 0.43}, "C6": {"Vzz_1e21_V_per_m2": 2.56, "asymmetry": 0.05}, "C7": {"Vzz_1e21_V_per_m2": 2.26, "asymmetry": 0.17}, "C8": {"Vzz_1e21_V_per_m2": 2.8, "asymmetry": 0.29}, "C9": {"Vzz_1e21_V_per_m2": 2.75, "asymmetry": 0.2}, "C10": {"Vzz_1e21_V_per_m2": 0.65, "asymmetry": 0.58}, "C11": {"Vzz_1e21_V_per_m2": 2.52, "asymmetry": 0.32}, "C12": {"Vzz_1e21_V_per_m2": 2.37, "asymmetry": 0.22}, "C13": {"Vzz_1e21_V_per_m2": -2.8, "asymmetry": 0.43}, "C14": {"Vzz_1e21_V_per_m2": 2.53, "asymmetry": 0.36}, "H1": {"Vzz_1e21_V_per_m2": 2.7, "asymmetry": 0.06, "isotope": "2H", "quadrupole_coupling_size_MHz": 0.186, "highest_NQR_line_MHz": 0.143}, "H2": {"Vzz_1e21_V_per_m2": 2.92, "asymmetry": 0.06, "isotope": "2H", "quadrupole_coupling_size_MHz": 0.202, "highest_NQR_line_MHz": 0.155}, "H3": {"Vzz_1e21_V_per_m2": 2.87, "asymmetry": 0.09, "isotope": "2H", "quadrupole_coupling_size_MHz": 0.199, "highest_NQR_line_MHz": 0.153}, "H4": {"Vzz_1e21_V_per_m2": 2.88, "asymmetry": 0.07, "isotope": "2H", "quadrupole_coupling_size_MHz": 0.199, "highest_NQR_line_MHz": 0.152}, "H5": {"Vzz_1e21_V_per_m2": 2.84, "asymmetry": 0.09, "isotope": "2H", "quadrupole_coupling_size_MHz": 0.197, "highest_NQR_line_MHz": 0.152}, "H6": {"Vzz_1e21_V_per_m2": 2.6, "asymmetry": 0.04, "isotope": "2H", "quadrupole_coupling_size_MHz": 0.18, "highest_NQR_line_MHz": 0.137}, "H7": {"Vzz_1e21_V_per_m2": 2.82, "asymmetry": 0.04, "isotope": "2H", "quadrupole_coupling_size_MHz": 0.195, "highest_NQR_line_MHz": 0.148}, "H8": {"Vzz_1e21_V_per_m2": 2.29, "asymmetry": 0.21, "isotope": "2H", "quadrupole_coupling_size_MHz": 0.158, "highest_NQR_line_MHz": 0.127}, "H9": {"Vzz_1e21_V_per_m2": 2.9, "asymmetry": 0.06, "isotope": "2H", "quadrupole_coupling_size_MHz": 0.2, "highest_NQR_line_MHz": 0.153}, "H10": {"Vzz_1e21_V_per_m2": 2.79, "asymmetry": 0.03, "isotope": "2H", "quadrupole_coupling_size_MHz": 0.193, "highest_NQR_line_MHz": 0.146}, "H11": {"Vzz_1e21_V_per_m2": 2.83, "asymmetry": 0.07, "isotope": "2H", "quadrupole_coupling_size_MHz": 0.195, "highest_NQR_line_MHz": 0.15}, "H12": {"Vzz_1e21_V_per_m2": 2.86, "asymmetry": 0.07, "isotope": "2H", "quadrupole_coupling_size_MHz": 0.198, "highest_NQR_line_MHz": 0.152}, "H13": {"Vzz_1e21_V_per_m2": 2.9, "asymmetry": 0.07, "isotope": "2H", "quadrupole_coupling_size_MHz": 0.2, "highest_NQR_line_MHz": 0.154}, "H14": {"Vzz_1e21_V_per_m2": 3.15, "asymmetry": 0.15, "isotope": "2H", "quadrupole_coupling_size_MHz": 0.218, "highest_NQR_line_MHz": 0.172}, "H15": {"Vzz_1e21_V_per_m2": 2.77, "asymmetry": 0.04, "isotope": "2H", "quadrupole_coupling_size_MHz": 0.192, "highest_NQR_line_MHz": 0.146}, "O": {"Vzz_1e21_V_per_m2": 14.7, "asymmetry": 0.81, "isotope": "17O", "quadrupole_coupling_size_MHz": 9.11, "highest_NQR_line_MHz": 2.49}, "N": {"Vzz_1e21_V_per_m2": -8.36, "asymmetry": 0.28, "Vzz_axis": "at 71° to the line to its nearest atom, an H", "isotope": "14N", "quadrupole_coupling_size_MHz": 4.13, "highest_NQR_line_MHz": 3.39}}}, "structure": {"cell": {"a": 5.703, "b": 7.559, "c": 12.351, "alpha": 89.52, "beta": 86.86, "gamma": 88.01}, "sites": [["C", "2i", 0.0515, 0.2834, 0.091], ["C", "2i", 0.0742, 0.2747, 0.2031], ["C", "2i", 0.0875, 0.8161, 0.7315], ["C", "2i", 0.1317, 0.8024, 0.956], ["C", "2i", 0.1552, 0.8002, 0.0765], ["C", "2i", 0.2716, 0.9005, 0.7764], ["C", "2i", 0.2711, 0.7674, 0.2979], ["C", "2i", 0.2905, 0.8932, 0.8881], ["C", "2i", 0.2971, 0.3835, 0.6535], ["C", "2i", 0.3465, 0.282, 0.4592], ["C", "2i", 0.3484, 0.7738, 0.4027], ["C", "2i", 0.3724, 0.3938, 0.758], ["C", "2i", 0.4127, 0.6853, 0.2159], ["C", "2i", 0.4331, 0.2977, 0.5711], ["H", "2i", -0.0087, 0.7605, 0.1177], ["H", "2i", 0.0685, 0.8214, 0.6447], ["H", "2i", 0.102, 0.8276, 0.2809], ["H", "2i", 0.1283, 0.4444, 0.6356], ["H", "2i", 0.2199, 0.3391, 0.2375], ["H", "2i", 0.1887, 0.9341, 0.1043], ["H", "2i", 0.1981, 0.3742, 0.4476], ["H", "2i", 0.2656, 0.4769, 0.0655], ["H", "2i", 0.2354, 0.838, 0.4655], ["H", "2i", 0.2895, 0.1479, 0.4444], ["H", "2i", 0.2647, 0.4629, 0.8204], ["H", "2i", 0.397, 0.9728, 0.7257], ["H", "2i", 0.4321, 0.9608, 0.9238], ["H", "2i", 0.4905, 0.6868, 0.0557], ["H", "2i", 0.4834, 0.3104, 0.3969], ["O", "2i", 0.2074, 0.3716, 0.0258], ["N", "2i", 0.3455, 0.6762, 0.1075]], "relaxed_in": "r²SCAN+rVV10", "starting_structure": "a measured one from the Crystallography Open Database"}, "ground_state": {"method": "r²SCAN+rVV10", "program": "dft", "energy_above_hull_meV_per_atom": 143, "magnetic_order": "none"}, "notes_on_the_results": {"notes": ["By Löwdin's projections, N's p orbital along the axis of Vzz holds 1.63 electrons, and the two across it 1.21 each on average. These counts move charge from anions to cations, so they compare only between sites with like neighbours, and to about 0.03 electron. In our tests such counts followed large changes of a gradient, but not always those of about 10%.", "Where the asymmetry is near 1, Vzz's sign and axis say little.", "The remaining notes are on the crystal's structure and ground state.", "Its volume ends 8% smaller than in the measured structure from which it began. The calculation leaves out thermal and zero-point expansion."]}, "run_times": {"this_property": ["r²SCAN+rVV10 single point with electric field gradients (62 atoms, 80 k-points): 26 s on 16 vCPUs (Intel Xeon).", "r²SCAN+rVV10 single point (62 atoms, 80 k-points): 57 s on 16 vCPUs (Intel Xeon).", "Together these used 22 vCPU-minutes."]}}